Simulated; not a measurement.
{"formula": "WMoSe4", "space_group": "P-3m1", "property": "surface energy and band edges", "of": {"face": "(0 0 0 1)", "termination": "Se, with Mo at 1.66 Å, Se at 3.32 Å, Se at 6.55 Å and W at 8.22 Å beneath it as cut"}, "method": {"name": "r²SCAN+rVV10 on a slab, with HSE06 for the band edges that are marked so", "program": "dft", "known_error": "In our tests on ten faces, ionisation energies were on average 0.4 eV off in HSE06 and 0.8 in r²SCAN, and up to 1.1 and 1.7 too low (MgO), and seven faces' affinities 0.3 and 0.4 eV off on average, and up to 0.9 and 1.2; the surface energy is untested."}, "notes": ["Layers, chains or molecules can stay where the learned potential left them, with forces under the limit, so the outer atoms' moves are unsure.", "The cut breaks no bond between nearest neighbours.", "The slab is bare and stoichiometric. A learned potential (PET-OMat) chose its cut and starting positions, from which r²SCAN+rVV10 relaxed it, with its middle held. A reconstruction may have been missed.", "The values leave out spin–orbit coupling."], "caution": "The crystal's structure or ground state is in some doubt; see the notes after the results.", "structure": {"cell": {"a": 3.303, "c": 26.241}, "sites": [["W", "2d", "1/3", "2/3", 0.1252], ["Mo", "2d", "1/3", "2/3", 0.6247], ["Se", "2d", "1/3", "2/3", 0.3121], ["Se", "2d", "1/3", "2/3", 0.4384], ["Se", "2d", "1/3", "2/3", 0.8113], ["Se", "2d", "1/3", "2/3", 0.9382]], "relaxed_in": "r²SCAN+rVV10", "starting_structure": "a calculated one from the Alexandria database", "slab": {"atoms": 24, "thickness_A": 52.5, "surface_cell": {"a": 3.3, "b": 3.3, "gamma": 120.0}}}, "values": {"surface_energy_J_per_m2": 0.2, "cleavage_energy_meV_per_A2": 24.8, "ionisation_energy_eV": 5.11, "electron_affinity_eV": 4.12, "ionisation_energy_hse06_eV": 5.27, "electron_affinity_hse06_eV": 3.89, "gap_at_face_eV": 0.99, "tensile_surface_stress_averaged_over_directions_N_per_m": 0.0, "outer_atoms_move_out_from_slab_middle_A": {"Se": 0.0}}, "ground_state": {"method": "r²SCAN+rVV10", "program": "dft", "energy_above_hull_meV_per_atom": 1, "magnetic_order": "none"}, "notes_on_the_results": {"notes": ["Another cut of this face gives 0.2 J/m².", "The remaining notes are on the crystal's structure and ground state.", "At its size, the gap in r²SCAN+rVV10 is typically 20 to 40% too narrow, by our tests, and can be under half the real one."]}, "run_times": {"this_property": ["The learned potential PET-OMat, first guess at the structure, which DFT may not use (12 atoms): 11 s on 4 vCPUs (AMD EPYC).", "The learned potential PET-OMat, screening and relaxations of candidate slabs (at most 128 atoms, 15 faces): 3.7 min on 16 vCPUs (Intel Xeon).", "r²SCAN+rVV10 relaxation in a fixed cell, 2 runs (12 atoms, 25 k-points, cell with vacuum, 3 steps): 18 to 19 s each on 4 vCPUs (Intel Xeon).", "r²SCAN+rVV10 relaxation in a fixed cell, 2 runs (24 atoms, 25 k-points, cell with vacuum, 2 steps): 6 to 14 s each on 16 vCPUs.", "r²SCAN+rVV10 single point, 7 runs: from 8 s (12 atoms, 16 k-points, cell with vacuum) to 25 s (24 atoms, 49 k-points, cell with vacuum) on 4 vCPUs (Intel Xeon), summing to 1.8 min.", "r²SCAN+rVV10 single point with band energies, 2 runs (24 atoms, 49 k-points, bands at 19 k-points, cell with vacuum): 9 to 19 s each on 16 vCPUs.", "r²SCAN+rVV10 single point with band energies, 2 runs (12 atoms, bands at 1 k-point): 10 s (64 k-points) and 14 s (49 k-points) on 4 vCPUs (Intel Xeon).", "HSE06 single point with band energies (12 atoms, 64 k-points, bands at 2 k-points): 98 s on 16 vCPUs (Intel Xeon).", "HSE06 single point, 2 runs (12 atoms, 16 k-points, cell with vacuum): 20 to 32 s each on 16 vCPUs (Intel Xeon).", "Together these used 2.1 vCPU-hours.", "These runs were for 2 cuts of its faces together."]}}